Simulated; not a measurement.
{"formula": "Cr2B", "space_group": "I4/mcm", "property": "lattice thermal conductivity", "of": {"temperature_K": 300}, "method": {"name": "harmonic phonons by finite displacements in r²SCAN", "program": "Our DFT code for the forces and phonopy 4.13 for the interpolation, with our own scripts for the force constants and sums", "known_error": "In our tests of r²SCAN, 11 of 136 crystals with a measured structure had an imaginary mode, and in 7 crystals whose lowest mode was at 20i to 73i cm⁻¹, VASP's lay within 9 cm⁻¹ of it."}, "notes": ["The electrons are smeared by 0.15 eV, which weakens any anomaly that comes from the Fermi surface.", "In a metal an imaginary mode can depend on the functional: in our test on a compound without moments, one of about 70i cm⁻¹ in r²SCAN was a real 75 in PBEsol.", "The k-points can move a metal's low modes far: in our tests a denser mesh raised one by half in one metal, and made a large imaginary one real in another.", "The remaining notes are on the crystal's structure and ground state.", "A real form can lie above another if it is made at high pressure or temperature. DFT can also misrank two forms, as r²SCAN puts rutile above anatase, and hcp Co above bcc.", "r²SCAN puts the magnetic metals Cr, Fe and Co too low in energy beside many of their compounds, so one that has been made can seem unstable, most of all where that element is among its competing phases."], "caution": "Some of these results are doubtful; see the notes after them.", "values": {"conductivity_W_per_m_K": null}, "structure": {"cell": {"a": 5.108, "c": 4.245}, "sites": [["Cr", "8h", 0.166, 0.666, 0], ["B", "4a", 0, 0, 0.25]], "relaxed_in": "r²SCAN", "starting_structure": "a measured one from the Crystallography Open Database"}, "ground_state": {"method": "r²SCAN", "program": "our DFT code", "energy_above_hull_meV_per_atom": 66, "magnetic_order": "none"}, "notes_on_the_results": {"notes": ["No conductivity was calculated, since the Boltzmann equation needs every phonon to be real.", "There are imaginary modes at 1 of the 4 wavevectors that were calculated. The lowest calculated mode is 58i cm⁻¹ at Γ. It has 52% of its kinetic energy on B and 48% on Cr. B moves furthest. So the crystal, as calculated, would distort at 0 K, unless zero-point motion prevents it. Heat can make such a structure stable, which harmonic phonons can't show.", "The remaining notes are on the crystal's structure and ground state.", "Another structure of this formula, one from the Materials Project in space group Fddd, lies 7 meV per atom below the crystal."]}, "run_times": {"this_property": ["Our DFT code, r²SCAN single point (6 atoms, 1,536 k-points): 9 s on 4 vCPUs (AMD EPYC).", "Our DFT code, r²SCAN single point, 19 runs: from 15 s (6 atoms, 1,536 k-points) to 37 s (6 atoms, 3,528 k-points) on 16 vCPUs, summing to 9.0 min.", "phonopy, phonon spectrum and thermal properties from given force constants (6 atoms): 2 s on 4 vCPUs (AMD EPYC).", "phonopy, phonon density of states from given force constants (6 atoms): 2 s on 4 vCPUs (AMD EPYC).", "Together these used 2.4 vCPU-hours."]}}